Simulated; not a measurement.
{"formula": "KDy(SO4)2·H2O", "space_group": "P2_1/c", "property": "band gap", "method": {"name": "HSE06, without phonons or spin–orbit coupling", "program": "our DFT code"}, "notes": ["Real 4f levels can lie within the gap, and absorb light below it.", "The remaining notes are on the crystal's structure and ground state.", "Dy is calculated as trivalent, with its 4f electrons held in the core, so their moment and levels are left out. Its PAW file is pslibrary's, regenerated with an added f projector that was set by agreement with VASP."], "caution": "The crystal's structure or ground state is in some doubt; see the notes after the results.", "structure": {"cell": {"a": 10.093, "b": 8.211, "c": 10.28, "beta": 119.11}, "sites": [["K", "4e", 0.2073, 0.1669, 0.1848], ["Dy", "4e", 0.2543, 0.6413, 0.0403], ["H", "4e", 0.4397, 0.5563, 0.6394], ["H", "4e", 0.3207, 0.5165, 0.4785], ["S", "4e", 0.0529, 0.6347, 0.183], ["S", "4e", 0.4932, 0.2064, 0.5958], ["O", "4e", 0.0619, 0.7594, 0.0821], ["O", "4e", 0.0841, 0.7083, 0.3255], ["O", "4e", 0.1014, 0.0641, 0.3854], ["O", "4e", 0.166, 0.5091, 0.2017], ["O", "4e", 0.3358, 0.5809, 0.564], ["O", "4e", 0.3769, 0.6182, 0.902], ["O", "4e", 0.4002, 0.0918, 0.6291], ["O", "4e", 0.4022, 0.2109, 0.9544], ["O", "4e", 0.445, 0.6738, 0.2801]], "relaxed_in": "r²SCAN", "starting_structure": "a calculated one from the Materials Project"}, "values": {"band_gap_eV": 7.62, "gap_type": "direct", "valence_top_at": "Γ", "conduction_bottom_at": "Γ", "least_direct_gap_eV": 7.62}, "ground_state": {"method": "r²SCAN", "program": "our DFT code", "energy_above_hull_meV_per_atom": 0, "band_gap_eV": 6.47, "magnetic_order_without_4f_moments": "none"}, "notes_on_the_results": {"notes": ["The remaining notes are on the crystal's structure and ground state.", "The crystal's relaxation moved far from the starting structure.", "Learned potentials relaxed some other structures of this formula and put them higher, and DFT didn't calculate them, so one may still be lower."], "on_the_method": {"known_error": "In our tests on 19 crystals other than halides to which it gave over 6 eV, HSE06 missed the measured gap, mostly an edge of absorption, by 0.65 eV on average, and was usually too narrow."}}, "run_times": {"this_property": ["Our DFT code, HSE06 single point with band energies (60 atoms, 8 k-points, bands at 4 k-points): 5.3 min on 32 vCPUs (AMD EPYC)."]}}